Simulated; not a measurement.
{"formula": "AgCrP2S6", "space_group": "P2/c", "property": "electronic permittivity and Born charges", "method": {"name": "HSE06 perturbation theory, with the ions held, on the structure from r²SCAN+rVV10, in its magnetic order", "program": "dft", "known_error": "In our tests of HSE06 on 15 magnetic insulators, beside four in which it gave no value or didn't finish, the electronic permittivity was typically 6% from the measured one, and no crystal's mean error was much over 10%, except in two compounds of Eu, whose values were 20 and 51% too high, but no tested crystal was made of layers or chains."}, "notes": ["The structure's stability wasn't tested in HSE06.", "The remaining notes are on the crystal's structure and ground state.", "Without a U, the gap in r²SCAN+rVV10 of a compound with moments on an open d shell can be several times too narrow.", "r²SCAN+rVV10 can choose the wrong magnetic order, or give one to a crystal that really has none."], "caution": "Some of these results are doubtful; see the notes after them.", "structure": {"cell": {"a": 6.763, "b": 10.6, "c": 5.877, "beta": 105.81}, "sites": [["Ag", "2e", 0, 0.0626, 0.25], ["Cr", "2e", 0, 0.4217, 0.25], ["P", "4g", 0.1695, 0.2536, 0.797], ["S", "4g", 0.2282, 0.4232, 0.9913], ["S", "4g", 0.2375, 0.2696, 0.4824], ["S", "4g", 0.2847, 0.1033, 0.9817]], "relaxed_in": "r²SCAN+rVV10", "starting_structure": "a measured one from the Crystallography Open Database"}, "values": {"electronic_permittivity": null, "refractive_index": null, "principal_refractive_indices": null, "birefringence": null, "reflectance_below_the_gap": null, "electronic_polarisability_Å3_per_formula_unit": null, "electronic_permittivity_tensor": null, "born_charges_e": null}, "ground_state": {"method": "r²SCAN+rVV10", "program": "dft", "energy_above_hull_meV_per_atom": 0, "magnetic_order": "antiferromagnetic"}, "notes_on_the_results": {"notes": ["The numbers that follow are only as calculated, and are too unsure to count as results. The response to a field didn't converge with the k-points of our usual mesh, and a run on a finer one gave no result.", "Electronic permittivity ε∞, with the ions held: 7.19 along b, and from 4.35 to 7.18 in the plane of a and c, with a mean of 6.24. Well below the gap and above the vibrations, the mean gives a refractive index of 2.498, and the birefringence is 0.596. Light that passes straight through the layers has indices of 2.678 and 2.682, which differ by 0.003.", "Born charges in e, as means over directions: Ag +1.32 (principal values +0.75, +1.40 and +1.82), Cr +1.70 (principal values +0.89, +1.78 and +2.44), P +2.24 (principal values +0.53, +2.75 and +3.44), S1 −1.12 (principal values −1.71, −1.37 and −0.28), S2 −1.25 (principal values −2.33, −0.95 and −0.48), S3 −1.38 (principal values −2.58, −0.99 and −0.57).", "Where the gap without exact exchange is narrow or closed, as it is here, HSE06's electronic permittivity can be far off."]}, "run_times": {"this_property": ["HSE06 single point (40 atoms, 9 k-points, spin-polarised): 68 s on 16 vCPUs (Intel Xeon).", "HSE06 DFPT permittivity and Born charges with their ground state (40 atoms, 9 k-points, spin-polarised): 72 min on 32 vCPUs (AMD EPYC).", "PBEsol+U single point (40 atoms, 12 k-points, spin-polarised): 29 s on 4 vCPUs (AMD EPYC).", "PBEsol+U single point (40 atoms, 48 k-points, spin-polarised): 31 s on 16 vCPUs (AMD EPYC).", "PBEsol+U single point with band energies, 3 runs (40 atoms, 48 k-points, spin-polarised): from 62 s (bands at 37 k-points) to 71 s (bands at 53 k-points) on 16 vCPUs (AMD EPYC), summing to 3.4 min.", "PBEsol+U DFPT permittivity and Born charges with their ground state (40 atoms, 9 k-points, spin-polarised): 5.1 min on 16 vCPUs (AMD EPYC).", "PBEsol+U DFPT permittivity and Born charges with their ground state (40 atoms, 30 k-points, spin-polarised): 76 min on 32 vCPUs (Intel Xeon).", "HSE06 DFPT permittivity and Born charges with their ground state, unfinished (40 atoms, 24 k-points, spin-polarised): 14 h on 32 vCPUs (AMD EPYC).", "Together these used 541 vCPU-hours."]}}